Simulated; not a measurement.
{"material": "amorphous Ta₂O₅ on Ga₂AsSb", "family": "amorphous insulators on silicon, germanium and other cubic channels", "design": {"channel": "Ga2AsSb", "host": "Ta", "guest": null, "share": 0.2, "nitrogen": 0}, "what": "one periodic stack of amorphous Ta₂O₅ and Ga₂AsSb(001), with two interfaces", "formula": "Ga48Ta38As20O107Sb20", "method": "A stack is periodic, with two abrupt interfaces on Ga₂AsSb(001), and has no native oxide, interlayer, hydrogen or fixed charge. Both of the channel's faces end in Ga. The insulator has just enough extra anions to take the electrons of the faces' cut bonds. The channel is an unstrained, ordered cell of eight atoms, and not a random alloy. The insulator was melted and quenched between the faces by the learned potential PET-MAD, with every mass set to 25 u, under restraints that keep the channel whole, its back bonds free of anions, the anions apart and the film unpolarised. Then r²SCAN relaxed it for up to about eight steps at one k-point, with the channel's inner planes held, and lined up the two sides by the potentials at their atoms. The insulator's edges are medians over 6 cells of the glass alone, which PET-MAD quenched and r²SCAN relaxed. They are from PBE0 with 1/ε∞ of exact exchange, in one snapshot of PET-MAD's zero-point and 300 K vibrations. The channel's edges are HSE06's at r²SCAN's lattice, with the valence edge raised as spin–orbit coupling raises r²SCAN's. The code is our DFT code, but for the channel's lattice and spin–orbit shift and the glass's ε∞, which are VASP's.", "check_against_measurements": {"summary": "This method failed its check, against internal photoemission from one group on 12 channels and photoemission from seven groups on silicon. Between channels, a change in the insulator's conduction edge over the channel's valence edge was 0.68 eV off (root mean square), where 0.5 was allowed and predicting no change gives 0.70. A change of insulator was 0.69 eV off for electrons, against 0.64, and 0.87 for holes, against 0.92. Without silica, both were about twice as far off as predicting no change. Against internal photoemission, the conduction edges of insulators other than silica lay 0.5 eV too low on silicon, on average, and 0.5 eV too high on germanium. Barriers for holes were 0.7 eV too high on average, and Al₂O₃'s and HfO₂'s on silicon 0.9 to 2.3 eV too high. Nine of the alloy channels weren't compared, SiGe among them. The channel's gap, which the barrier for electrons subtracts, is unchecked, as are the density, the permittivity and the bonds.", "properties": {}}, "caveats": ["The potential feels no long-range field, and it sets where the ions near the interface end up, and so the interface's dipole. Melting eight pairs again in r²SCAN moved their mean barriers by up to 0.7 eV, and the standard errors leave that out.", "A stack has a gap if r²SCAN gives it over 0.3 eV at its one k-point. The others are averaged in, and the mean is unsound if they are the majority.", "By our own rule, a cell is partly crystallised if its cations' strongest Bragg peak is over half a perfect crystal's. Glassy ones have 0.15 to 0.4 of it, and some lie between.", "The hybrid's gaps of these glasses can miss those of real films by about 2 eV either way. Silica's is 9.9 eV against a measured 8.9 (Afanas'ev and Stesmans, 2000)."], "this_stack": {"electron_barrier_ev": 1.414, "hole_barrier_ev": 3.86, "r2scan_gap_at_one_k_point_ev": 1.207}, "mean_of_all_stacks": {"electron_barrier_ev": 1.516, "hole_barrier_ev": 3.758, "percent_with_a_gap": 100.0}, "partly_crystallised": false, "strongest_bragg_peak_of_the_cations": 0.233, "mean_atom_of_the_channel_faces": {"bonds_to_insulator_anions": 2.125, "bonds_to_insulator_cations": 0.062, "bonds_along_the_face": 0.0, "share_with_under_four_bonds": 0.0}, "largest_force_left_ev_angstrom": 0.071, "quench_ps": 13.8, "structure_from_learned_potential": {"lattice_angstrom": [[11.814, 0.0, 0.0], [0.0, 11.814, 0.0], [0.0, 0.0, 32.902]], "sites_fractional": [["Ga", 0.9616, 0.9773, 0.4449], ["Ga", 0.2626, 0.2869, 0.4461], ["Ga", 0.0027, 0.4628, 0.4474], ["Ga", 0.2808, 0.7895, 0.4422], ["Ga", 0.5148, 0.9786, 0.4428], ["Ga", 0.7533, 0.3095, 0.4625], ["Ga", 0.4748, 0.4681, 0.4476], ["Ga", 0.7793, 0.7695, 0.4501], ["As", 0.1291, 0.3713, 0.3979], ["Sb", 0.3782, 0.1266, 0.4072], ["As", 0.1234, 0.8829, 0.4053], ["Sb", 0.381, 0.6278, 0.4026], ["As", 0.6208, 0.3712, 0.4053], ["Sb", 0.8543, 0.1369, 0.4058], ["As", 0.64, 0.8654, 0.4016], ["Sb", 0.8808, 0.6139, 0.4071], ["Ga", 0.0025, 0.2413, 0.3593], ["Ga", 0.2411, 0.0037, 0.3603], ["Ga", 0.012, 0.7462, 0.3613], ["Ga", 0.2422, 0.506, 0.358], ["Ga", 0.5103, 0.2474, 0.3598], ["Ga", 0.7429, 0.0046, 0.3584], ["Ga", 0.5134, 0.7497, 0.358], ["Ga", 0.738, 0.4982, 0.3609], ["As", 0.125, 0.125, 0.3142], ["Sb", 0.375, 0.375, 0.3142], ["As", 0.125, 0.625, 0.3142], ["Sb", 0.375, 0.875, 0.3142], ["As", 0.625, 0.125, 0.3142], ["Sb", 0.875, 0.375, 0.3142], ["As", 0.625, 0.625, 0.3142], ["Sb", 0.875, 0.875, 0.3142], ["Ga", 0.0087, 0.0, 0.2693], ["Ga", 0.2413, 0.25, 0.2693], ["Ga", 0.0087, 0.5, 0.2693], ["Ga", 0.2413, 0.75, 0.2693], ["Ga", 0.5087, 0.0, 0.2693], ["Ga", 0.7413, 0.25, 0.2693], ["Ga", 0.5087, 0.5, 0.2693], ["Ga", 0.7413, 0.75, 0.2693], ["As", 0.125, 0.375, 0.2244], ["Sb", 0.375, 0.125, 0.2244], ["As", 0.125, 0.875, 0.2244], ["Sb", 0.375, 0.625, 0.2244], ["As", 0.625, 0.375, 0.2244], ["Sb", 0.875, 0.125, 0.2244], ["As", 0.625, 0.875, 0.2244], ["Sb", 0.875, 0.625, 0.2244], ["Ga", 0.0087, 0.25, 0.1795], ["Ga", 0.2413, 0.0, 0.1795], ["Ga", 0.0087, 0.75, 0.1795], ["Ga", 0.2413, 0.5, 0.1795], ["Ga", 0.5087, 0.25, 0.1795], ["Ga", 0.7413, 0.0, 0.1795], ["Ga", 0.5087, 0.75, 0.1795], ["Ga", 0.7413, 0.5, 0.1795], ["As", 0.125, 0.125, 0.1346], ["Sb", 0.375, 0.375, 0.1346], ["As", 0.125, 0.625, 0.1346], ["Sb", 0.375, 0.875, 0.1346], ["As", 0.625, 0.125, 0.1346], ["Sb", 0.875, 0.375, 0.1346], ["As", 0.625, 0.625, 0.1346], ["Sb", 0.875, 0.875, 0.1346], ["Ga", 0.0029, 0.0042, 0.0884], ["Ga", 0.2388, 0.2529, 0.091], ["Ga", 0.9961, 0.5062, 0.0898], ["Ga", 0.2385, 0.7504, 0.0903], ["Ga", 0.5038, 0.0072, 0.0917], ["Ga", 0.7487, 0.2454, 0.0881], ["Ga", 0.5083, 0.5006, 0.0886], ["Ga", 0.7441, 0.7439, 0.0868], ["As", 0.1113, 0.371, 0.0503], ["Sb", 0.3753, 0.1335, 0.0457], ["As", 0.121, 0.8762, 0.0463], ["Sb", 0.37, 0.629, 0.0449], ["As", 0.6256, 0.3658, 0.0456], ["Sb", 0.8851, 0.1312, 0.0374], ["As", 0.615, 0.8813, 0.0482], ["Sb", 0.8807, 0.6259, 0.0375], ["Ga", 0.0544, 0.2386, 0.9939], ["Ga", 0.2363, 0.0064, 0.005], ["Ga", 0.0313, 0.7575, 0.9926], ["Ga", 0.213, 0.5066, 0.0095], ["Ga", 0.5311, 0.2273, 0.9999], ["Ga", 0.718, 0.0153, 0.0053], ["Ga", 0.4564, 0.8056, 0.0068], ["Ga", 0.7158, 0.5082, 0.002], ["Ta", 0.5525, 0.624, 0.9422], ["O", 0.751, 0.595, 0.6336], ["O", 0.7185, 0.6171, 0.7818], ["O", 0.8475, 0.0763, 0.8501], ["O", 0.2297, 0.0029, 0.6971], ["O", 0.136, 0.6144, 0.9788], ["O", 0.3867, 0.5158, 0.7271], ["O", 0.1635, 0.2533, 0.4891], ["O", 0.4406, 0.314, 0.7753], ["O", 0.1714, 0.6648, 0.572], ["O", 0.4502, 0.7371, 0.7489], ["Ta", 0.1747, 0.9642, 0.7487], ["Ta", 0.8951, 0.1215, 0.745], ["O", 0.3334, 0.7233, 0.8162], ["O", 0.1038, 0.7946, 0.9432], ["O", 0.1328, 0.3739, 0.578], ["O", 0.1429, 0.6788, 0.6654], ["O", 0.6199, 0.1151, 0.978], ["Ta", 0.5585, 0.759, 0.7027], ["O", 0.0522, 0.5005, 0.7115], ["Ta", 0.3725, 0.3858, 0.8232], ["O", 0.2562, 0.9934, 0.9184], ["O", 0.1549, 0.0887, 0.8533], ["O", 0.257, 0.2496, 0.9131], ["O", 0.5965, 0.6093, 0.9976], ["O", 0.2414, 0.7092, 0.4899], ["O", 0.7129, 0.9207, 0.8826], ["Ta", 0.8954, 0.1746, 0.8883], ["O", 0.7187, 0.0808, 0.5826], ["O", 0.5897, 0.1458, 0.6447], ["Ta", 0.3365, 0.9453, 0.6604], ["O", 0.6988, 0.2078, 0.5021], ["O", 0.9686, 0.2432, 0.5516], ["O", 0.6253, 0.0995, 0.8605], ["O", 0.7333, 0.9499, 0.954], ["O", 0.273, 0.8306, 0.6315], ["O", 0.9268, 0.3255, 0.4682], ["O", 0.7707, 0.1603, 0.9226], ["O", 0.2625, 0.2779, 0.8287], ["O", 0.2731, 0.3928, 0.9789], ["O", 0.9206, 0.5322, 0.9128], ["Ta", 0.3785, 0.8903, 0.9201], ["O", 0.7177, 0.6937, 0.4934], ["O", 0.5633, 0.9561, 0.7996], ["O", 0.7825, 0.5988, 0.8571], ["Ta", 0.4186, 0.9387, 0.5236], ["Ta", 0.2539, 0.6596, 0.6224], ["O", 0.1116, 0.3329, 0.7723], ["Ta", 0.0877, 0.3478, 0.7156], ["O", 0.0019, 0.0096, 0.7408], ["O", 0.6855, 0.4761, 0.9432], ["O", 0.1998, 0.6325, 0.7513], ["O", 0.4775, 0.2852, 0.9519], ["Ta", 0.3608, 0.3709, 0.9329], ["O", 0.7097, 0.6994, 0.9336], ["Ta", 0.8039, 0.8172, 0.9252], ["O", 0.2544, 0.3161, 0.7111], ["O", 0.9026, 0.7731, 0.884], ["Ta", 0.5435, 0.2978, 0.6307], ["O", 0.4151, 0.3984, 0.8767], ["O", 0.3161, 0.5016, 0.5428], ["Ta", 0.0763, 0.6686, 0.7171], ["O", 0.1684, 0.4927, 0.9104], ["Ta", 0.6478, 0.0493, 0.9148], ["O", 0.5162, 0.3224, 0.689], ["Ta", 0.3439, 0.618, 0.7749], ["O", 0.7292, 0.3014, 0.6391], ["O", 0.5582, 0.7429, 0.821], ["Ta", 0.6134, 0.5944, 0.8292], ["O", 0.492, 0.7743, 0.9506], ["O", 0.0941, 0.2933, 0.6594], ["O", 0.7615, 0.0832, 0.7766], ["O", 0.2508, 0.5023, 0.6276], ["O", 0.0083, 0.486, 0.8456], ["Ta", 0.2903, 0.1163, 0.575], ["O", 0.1531, 0.1203, 0.9758], ["Ta", 0.284, 0.3925, 0.5838], ["Ta", 0.5812, 0.6351, 0.6234], ["O", 0.6957, 0.792, 0.7271], ["O", 0.0042, 0.0679, 0.4893], ["O", 0.5927, 0.4534, 0.6219], ["Ta", 0.7084, 0.9986, 0.822], ["O", 0.7975, 0.0965, 0.6925], ["O", 0.9639, 0.1781, 0.7944], ["Ta", 0.6185, 0.1325, 0.543], ["O", 0.4621, 0.0724, 0.5583], ["O", 0.3441, 0.9015, 0.9816], ["O", 0.4833, 0.5295, 0.8036], ["O", 0.5287, 0.5309, 0.4949], ["Ta", 0.198, 0.5922, 0.5212], ["O", 0.7847, 0.8617, 0.8008], ["Ta", 0.0232, 0.2696, 0.6091], ["O", 0.852, 0.3394, 0.8851], ["Ta", 0.6697, 0.5597, 0.5162], ["O", 0.175, 0.1077, 0.7744], ["O", 0.9184, 0.7029, 0.723], ["O", 0.9524, 0.2579, 0.7202], ["O", 0.3516, 0.3949, 0.466], ["O", 0.1007, 0.6815, 0.8708], ["O", 0.4122, 0.6504, 0.6211], ["O", 0.0839, 0.5179, 0.4939], ["Ta", 0.7549, 0.1411, 0.6406], ["O", 0.5599, 0.6115, 0.6862], ["Ta", 0.0154, 0.2191, 0.4997], ["O", 0.7572, 0.4679, 0.5589], ["O", 0.4394, 0.8222, 0.5546], ["O", 0.3865, 0.3195, 0.6223], ["O", 0.3549, 0.068, 0.6265], ["Ta", 0.1637, 0.1212, 0.9086], ["O", 0.9395, 0.6891, 0.8007], ["O", 0.5661, 0.6134, 0.8842], ["O", 0.2734, 0.4974, 0.8075], ["O", 0.4273, 0.5246, 0.9432], ["O", 0.6529, 0.4341, 0.8525], ["O", 0.2678, 0.9981, 0.5374], ["O", 0.4044, 0.898, 0.8613], ["Ta", 0.4377, 0.8519, 0.8087], ["O", 0.3194, 0.2568, 0.5519], ["O", 0.8821, 0.8668, 0.4682], ["O", 0.3914, 0.8858, 0.4673], ["O", 0.0188, 0.3189, 0.9471], ["Ta", 0.9523, 0.6373, 0.8536], ["O", 0.3084, 0.919, 0.7757], ["O", 0.5623, 0.0067, 0.4983], ["O", 0.1125, 0.8208, 0.7355], ["O", 0.573, 0.2604, 0.5722], ["Ta", 0.3995, 0.3632, 0.7234], ["Ta", 0.8097, 0.7363, 0.7662], ["O", 0.4576, 0.8939, 0.6895], ["O", 0.9251, 0.4019, 0.617], ["Ta", 0.7594, 0.4676, 0.892], ["Ta", 0.1735, 0.67, 0.9214], ["O", 0.7441, 0.4565, 0.4812], ["O", 0.1477, 0.1506, 0.5944], ["O", 0.0468, 0.2656, 0.869], ["O", 0.6075, 0.6309, 0.5677], ["Ta", 0.1147, 0.2124, 0.8126], ["O", 0.5984, 0.7828, 0.6443], ["O", 0.0029, 0.0901, 0.9174], ["O", 0.9083, 0.165, 0.6239], ["Ta", 0.7731, 0.4519, 0.6132], ["Ta", 0.0322, 0.4165, 0.8997], ["O", 0.3116, 0.7382, 0.9115], ["O", 0.4988, 0.9959, 0.9248], ["O", 0.896, 0.8106, 0.9706]]}, "structure_after_r2scan": {"lattice_angstrom": [[11.814, 0.0, 0.0], [0.0, 11.814, 0.0], [0.0, 0.0, 32.902]], "sites_fractional": [["Ga", 0.9628, 0.9795, 0.4443], ["Ga", 0.2635, 0.2903, 0.4437], ["Ga", 0.002, 0.4696, 0.4473], ["Ga", 0.2795, 0.7975, 0.4447], ["Ga", 0.5132, 0.9818, 0.4436], ["Ga", 0.7555, 0.3202, 0.4598], ["Ga", 0.4741, 0.4732, 0.4469], ["Ga", 0.7785, 0.7761, 0.4494], ["As", 0.1281, 0.3778, 0.3973], ["Sb", 0.3786, 0.1276, 0.4072], ["As", 0.1239, 0.8856, 0.4054], ["Sb", 0.3785, 0.6347, 0.4044], ["As", 0.6205, 0.3776, 0.4043], ["Sb", 0.8554, 0.1389, 0.4053], ["As", 0.638, 0.8695, 0.4019], ["Sb", 0.8796, 0.6183, 0.4072], ["Ga", 0.0038, 0.2429, 0.359], ["Ga", 0.2425, 0.0045, 0.3599], ["Ga", 0.0125, 0.7468, 0.3611], ["Ga", 0.2449, 0.5103, 0.3579], ["Ga", 0.5112, 0.2482, 0.3596], ["Ga", 0.7433, 0.006, 0.358], ["Ga", 0.513, 0.7503, 0.3581], ["Ga", 0.7401, 0.5015, 0.3602], ["As", 0.125, 0.125, 0.3142], ["Sb", 0.375, 0.375, 0.3142], ["As", 0.125, 0.625, 0.3142], ["Sb", 0.375, 0.875, 0.3142], ["As", 0.625, 0.125, 0.3142], ["Sb", 0.875, 0.375, 0.3142], ["As", 0.625, 0.625, 0.3142], ["Sb", 0.875, 0.875, 0.3142], ["Ga", 0.0087, 0.0, 0.2693], ["Ga", 0.2413, 0.25, 0.2693], ["Ga", 0.0087, 0.5, 0.2693], ["Ga", 0.2413, 0.75, 0.2693], ["Ga", 0.5087, 0.0, 0.2693], ["Ga", 0.7413, 0.25, 0.2693], ["Ga", 0.5087, 0.5, 0.2693], ["Ga", 0.7413, 0.75, 0.2693], ["As", 0.125, 0.375, 0.2244], ["Sb", 0.375, 0.125, 0.2244], ["As", 0.125, 0.875, 0.2244], ["Sb", 0.375, 0.625, 0.2244], ["As", 0.625, 0.375, 0.2244], ["Sb", 0.875, 0.125, 0.2244], ["As", 0.625, 0.875, 0.2244], ["Sb", 0.875, 0.625, 0.2244], ["Ga", 0.0087, 0.25, 0.1795], ["Ga", 0.2413, 0.0, 0.1795], ["Ga", 0.0087, 0.75, 0.1795], ["Ga", 0.2413, 0.5, 0.1795], ["Ga", 0.5087, 0.25, 0.1795], ["Ga", 0.7413, 0.0, 0.1795], ["Ga", 0.5087, 0.75, 0.1795], ["Ga", 0.7413, 0.5, 0.1795], ["As", 0.125, 0.125, 0.1346], ["Sb", 0.375, 0.375, 0.1346], ["As", 0.125, 0.625, 0.1346], ["Sb", 0.375, 0.875, 0.1346], ["As", 0.625, 0.125, 0.1346], ["Sb", 0.875, 0.375, 0.1346], ["As", 0.625, 0.625, 0.1346], ["Sb", 0.875, 0.875, 0.1346], ["Ga", 0.0054, 0.0022, 0.0887], ["Ga", 0.2404, 0.2513, 0.091], ["Ga", 0.9994, 0.5037, 0.09], ["Ga", 0.241, 0.7477, 0.0907], ["Ga", 0.5057, 0.0051, 0.0917], ["Ga", 0.7509, 0.2431, 0.0887], ["Ga", 0.5097, 0.4991, 0.0889], ["Ga", 0.7468, 0.7412, 0.0876], ["As", 0.1121, 0.3665, 0.0494], ["Sb", 0.3772, 0.1314, 0.0454], ["As", 0.1223, 0.871, 0.0467], ["Sb", 0.3704, 0.624, 0.0446], ["As", 0.6263, 0.3617, 0.0459], ["Sb", 0.8855, 0.1266, 0.0373], ["As", 0.6173, 0.8757, 0.0486], ["Sb", 0.8836, 0.6236, 0.0376], ["Ga", 0.0503, 0.2338, 0.9935], ["Ga", 0.2416, 0.9982, 0.0069], ["Ga", 0.0354, 0.7502, 0.9929], ["Ga", 0.2153, 0.5012, 0.0087], ["Ga", 0.5343, 0.2222, 0.0004], ["Ga", 0.7204, 0.0083, 0.0061], ["Ga", 0.4626, 0.7965, 0.0073], ["Ga", 0.7223, 0.501, 0.0039], ["Ta", 0.5648, 0.6149, 0.9435], ["O", 0.7506, 0.598, 0.633], ["O", 0.7239, 0.6175, 0.779], ["O", 0.847, 0.0902, 0.8508], ["O", 0.2397, 0.0008, 0.6994], ["O", 0.1358, 0.6092, 0.9785], ["O", 0.3954, 0.5119, 0.7258], ["O", 0.1566, 0.2604, 0.4846], ["O", 0.446, 0.3062, 0.773], ["O", 0.1682, 0.6667, 0.5769], ["O", 0.4631, 0.7314, 0.751], ["Ta", 0.184, 0.9591, 0.7505], ["Ta", 0.8996, 0.114, 0.7432], ["O", 0.3422, 0.7122, 0.8173], ["O", 0.1122, 0.7922, 0.9441], ["O", 0.1338, 0.3971, 0.5751], ["O", 0.1467, 0.6654, 0.6694], ["O", 0.6211, 0.1074, 0.9787], ["Ta", 0.5666, 0.7619, 0.7034], ["O", 0.0415, 0.5038, 0.7204], ["Ta", 0.3781, 0.3744, 0.8216], ["O", 0.2612, 0.9836, 0.9197], ["O", 0.1489, 0.0903, 0.8575], ["O", 0.2615, 0.241, 0.9139], ["O", 0.6046, 0.6064, 0.9985], ["O", 0.2329, 0.7238, 0.4929], ["O", 0.7241, 0.9216, 0.8823], ["Ta", 0.8952, 0.183, 0.8909], ["O", 0.732, 0.0855, 0.5807], ["O", 0.598, 0.1498, 0.6415], ["Ta", 0.3411, 0.9421, 0.6608], ["O", 0.7091, 0.2145, 0.5], ["O", 0.984, 0.2451, 0.5518], ["O", 0.6257, 0.0936, 0.8611], ["O", 0.7351, 0.9441, 0.954], ["O", 0.2702, 0.8252, 0.6351], ["O", 0.9241, 0.335, 0.4681], ["O", 0.7678, 0.1621, 0.9238], ["O", 0.2666, 0.2682, 0.8273], ["O", 0.2793, 0.3913, 0.9769], ["O", 0.9199, 0.5396, 0.9128], ["Ta", 0.3851, 0.8808, 0.922], ["O", 0.711, 0.7046, 0.4927], ["O", 0.5724, 0.9448, 0.8015], ["O", 0.793, 0.6078, 0.8539], ["Ta", 0.4207, 0.9547, 0.5262], ["Ta", 0.2557, 0.6557, 0.6253], ["O", 0.1066, 0.3271, 0.775], ["Ta", 0.0823, 0.3516, 0.7188], ["O", 0.0096, 0.0078, 0.7365], ["O", 0.6915, 0.4729, 0.9458], ["O", 0.2121, 0.6301, 0.751], ["O", 0.4842, 0.2776, 0.9511], ["Ta", 0.3691, 0.3645, 0.9323], ["O", 0.7227, 0.6932, 0.933], ["Ta", 0.8123, 0.8159, 0.9248], ["O", 0.2474, 0.317, 0.7136], ["O", 0.9118, 0.777, 0.8828], ["Ta", 0.5468, 0.2977, 0.6267], ["O", 0.4182, 0.39, 0.8755], ["O", 0.3118, 0.5144, 0.5376], ["Ta", 0.0784, 0.667, 0.7209], ["O", 0.1644, 0.4922, 0.9099], ["Ta", 0.6514, 0.0465, 0.9161], ["O", 0.4996, 0.3161, 0.6835], ["Ta", 0.3549, 0.6115, 0.7746], ["O", 0.7328, 0.307, 0.6381], ["O", 0.5623, 0.7319, 0.8266], ["Ta", 0.6261, 0.5844, 0.8267], ["O", 0.5012, 0.7662, 0.9503], ["O", 0.0888, 0.3232, 0.6602], ["O", 0.7674, 0.0725, 0.7757], ["O", 0.2744, 0.4966, 0.6258], ["O", 0.008, 0.4911, 0.8455], ["Ta", 0.3071, 0.1409, 0.5783], ["O", 0.1539, 0.1138, 0.9773], ["Ta", 0.2866, 0.3997, 0.577], ["Ta", 0.582, 0.6412, 0.6231], ["O", 0.7042, 0.7997, 0.7272], ["O", 0.0052, 0.0714, 0.4882], ["O", 0.5884, 0.4569, 0.6209], ["Ta", 0.7148, 0.997, 0.8235], ["O", 0.8024, 0.0934, 0.6892], ["O", 0.9691, 0.1645, 0.7923], ["Ta", 0.6315, 0.1385, 0.5405], ["O", 0.4709, 0.095, 0.5572], ["O", 0.3498, 0.8928, 0.9824], ["O", 0.4921, 0.5207, 0.8031], ["O", 0.526, 0.5362, 0.4949], ["Ta", 0.1867, 0.6057, 0.523], ["O", 0.7938, 0.858, 0.8026], ["Ta", 0.0302, 0.2869, 0.6085], ["O", 0.8496, 0.3479, 0.8902], ["Ta", 0.6672, 0.5687, 0.5146], ["O", 0.1776, 0.0957, 0.7788], ["O", 0.9216, 0.7112, 0.7208], ["O", 0.9523, 0.2555, 0.7203], ["O", 0.3604, 0.3877, 0.4652], ["O", 0.1085, 0.6831, 0.8701], ["O", 0.4154, 0.6587, 0.6223], ["O", 0.0766, 0.5316, 0.4941], ["Ta", 0.764, 0.1457, 0.638], ["O", 0.5658, 0.6152, 0.6865], ["Ta", 0.013, 0.2229, 0.4978], ["O", 0.7534, 0.4755, 0.5573], ["O", 0.4476, 0.8445, 0.5593], ["O", 0.3892, 0.2953, 0.6113], ["O", 0.3653, 0.0637, 0.6275], ["Ta", 0.1697, 0.1123, 0.9133], ["O", 0.9539, 0.6894, 0.7968], ["O", 0.5976, 0.5839, 0.8861], ["O", 0.2814, 0.486, 0.8046], ["O", 0.4389, 0.5174, 0.9422], ["O", 0.6791, 0.4316, 0.8461], ["O", 0.275, 0.0172, 0.544], ["O", 0.4078, 0.8902, 0.8625], ["Ta", 0.445, 0.8432, 0.8107], ["O", 0.3111, 0.2684, 0.5433], ["O", 0.8799, 0.8732, 0.4687], ["O", 0.3887, 0.8958, 0.4707], ["O", 0.0199, 0.316, 0.946], ["Ta", 0.9604, 0.6443, 0.851], ["O", 0.319, 0.9117, 0.7767], ["O", 0.566, 0.0153, 0.4986], ["O", 0.117, 0.8165, 0.7412], ["O", 0.5914, 0.27, 0.5694], ["Ta", 0.3962, 0.3589, 0.7224], ["Ta", 0.8161, 0.7393, 0.7654], ["O", 0.4606, 0.8903, 0.691], ["O", 0.9256, 0.4144, 0.6127], ["Ta", 0.7602, 0.4836, 0.8927], ["Ta", 0.1775, 0.6667, 0.9214], ["O", 0.742, 0.4677, 0.4794], ["O", 0.1671, 0.1815, 0.6002], ["O", 0.036, 0.2745, 0.8654], ["O", 0.6069, 0.639, 0.5678], ["Ta", 0.1132, 0.2062, 0.8151], ["O", 0.6048, 0.7871, 0.645], ["O", 0.0036, 0.0962, 0.9187], ["O", 0.9182, 0.1807, 0.6246], ["Ta", 0.7718, 0.457, 0.6113], ["Ta", 0.0265, 0.4187, 0.8994], ["O", 0.3189, 0.7288, 0.9123], ["O", 0.5031, 0.9883, 0.9252], ["O", 0.9049, 0.813, 0.9696]]}, "definitions": "The barrier for holes is the channel's valence edge less the insulator's, and that for electrons is the insulator's conduction edge less the channel's. By our own rule, the glass's valence edge passes over one filled level for every 20 anions, which in oxides usually puts it 0.2 to 0.7 eV under the highest, and with nitrogen can put it further. Its conduction edge passes over up to as many empty levels that are spread over fewer than ten atoms.", "run_times": ["r²SCAN and HSE06 on the channel's crystal in our DFT code (8 atoms): 91 s on 16 vCPUs (AMD EPYC).", "melt, quench and vibrations of the glass with PET-MAD, 6 runs (98 atoms): 900 to 1,981 s each on 4 vCPUs (AMD EPYC, Intel Xeon).", "r²SCAN relaxation of the glass in our DFT code, 6 runs (98 atoms): 135 to 507 s each on 16 vCPUs (AMD EPYC, Intel Xeon).", "levels of the glass in our DFT code, once with HSE06 and twice with dielectric-dependent PBE0, 6 runs (98 atoms): 205 to 414 s each on 16 vCPUs (AMD EPYC).", "melt and quench of the insulator on the channel with PET-MAD, 10 runs (233 atoms): 555 to 1,375 s each on 16 vCPUs (AMD EPYC, Intel Xeon).", "r²SCAN relaxation of the stack in our DFT code, 10 runs (233 atoms): 242 to 580 s each on 16 vCPUs (AMD EPYC, Intel Xeon)."]}